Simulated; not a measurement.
{"formula": "NbWRh6", "space_group": "P-6m2", "property": "optical response and colour of a metal", "method": {"name": "r²SCAN", "program": "dft", "known_error": "In our tests on 21 metals, its reflectance near 633 nm missed the measured one by 4 percentage points in the median, but by 19 to 28 in copper, TiN and AuAl₂, and in an earlier test by 38 in VN."}, "notes": ["The spectrum is that of independent particles, without local fields or spin–orbit coupling. The free electrons' damping isn't calculated, but taken as 0.1 eV. The transitions between bands are smeared by 0.1 eV, and their lifetimes, which would smooth peaks and dips, are left out.", "A reflectance is a flat surface's at normal incidence, and the colour is that of its mirror reflection in daylight. They and ε are means over polarisations. The film is free-standing and has that mean ε, and the sunlight is AM1.5G. The sphere is far smaller than the wavelength, and a value for a range is a mean over photon energy.", "The lowest plasmon is taken as the first energy at which ε₁ rises through zero with an ε₂ under 2, or under 5 if that zero is sharp. The strongest peak of energy loss can lie far higher. Over 8 eV ε₁ often grazes zero, so the plasmon can be many eV wide, and another zero could have counted. Its energy hasn't been tested against measurement."], "values": {"unscreened_plasma_energy_of_free_electrons_eV": 4.86, "least_unscreened_plasma_energy_over_polarisations_eV": 4.75, "polarisation_of_plasmon_and_onset": "none, as they are those of the mean ε", "lowest_plasmon_eV": 10.27, "interband_onset_eV": null, "reflectance_percent": {"450 nm": 69, "550 nm": 63, "633 nm": 62, "650 nm": 62}, "permittivity_at_633_nm": {"ε1": 18, "ε2": 43}, "interband_ε2": {"0.5 eV": 49, "0.75 eV": 38, "1 eV": 29, "1.25 eV": 29, "1.5 eV": 33, "2 eV": 43, "3 eV": 37, "5 eV": 10}, "colour_CIELAB": {"L*": 84, "a*": 1, "b*": -4, "C*": 4}, "sunlight_absorbed_by_an_opaque_piece_percent": 37, "daylight_through_a_10_nm_film_percent": 8, "width_of_hyperbolic_range_eV": 0.0, "absorption_of_a_small_sphere_in_water_um2_per_um3": {"400 to 700 nm": 5.4, "700 to 1350 nm": 3.0}, "mean_interband_ε2_from_800_to_2500_nm": 34}, "structure": {"cell": {"a": 5.483, "c": 4.373}, "sites": [["Nb", "1a", 0, 0, 0], ["W", "1d", "1/3", "2/3", 0.5], ["Rh", "3j", 0.5, 0.5, 0], ["Rh", "3k", 0.8308, 0.1692, 0.5]], "relaxed_in": "r²SCAN", "starting_structure": "a calculated one from the Open Quantum Materials Database"}, "ground_state": {"method": "r²SCAN", "program": "dft", "energy_above_hull_meV_per_atom": 0, "magnetic_order": "none"}, "notes_on_the_results": {"notes": ["The free electrons' plasma energy is 4.86 eV (4.7 across c and 5.1 along c). The mean ε₁ first rises through zero at 0.94 eV, but with an ε₂ of 35 that is too damped to count as a plasmon. The lowest zero that is sharp, or has little loss, is the plasmon at 10.27 eV.", "Up to 8 eV, the mean ε₂ of the transitions between bands has a local peak of 49 at 2.6 eV. It is already over 1 at 0.3 eV, the lowest energy that is looked at, so no onset is given. A clear window, in which it stays under 1 just above the plasmon, is looked for only where the plasmon lies under 5 eV.", "At 633 nm, depending on the polarisation, it reflects 62% across c and 60% along c, a contrast of 2 points.", "The absorption of a small sphere of it in water has no strong, clear peak between 0.5 and 5 eV, but rises to 38 μm² per μm³ by 5 eV. The sphere's plasmon needs ε₁ near −3.5 and a small ε₂.", "From 2.60 eV to 2.73 eV, ε₁ is negative for one polarisation and positive for another, and that is the widest of several such stretches. But to count as hyperbolic it has to be larger in size than ε₂ in both, and no such range is 0.05 eV wide. Within that stretch it comes nearest at 2.66 eV, where ε is 4.0 + 48i across c and −5.1 + 52i along c."]}, "run_times": {"this_property": ["r²SCAN single point with independent-particle optics (8 atoms, 640 k-points, 142 bands, k·p interpolation between the k-points): 82 s on 4 vCPUs (AMD EPYC)."]}}